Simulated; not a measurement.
{"material": "A free film of monoclinic (P2₁/c) HfO2 with (-111) faces, 5 layers of cations thick, at its crystal's own lattice, with 1 × (O replaced by 2 Cl) on each face of the cell", "series": ["A free film of monoclinic (P2₁/c) HfO2 with (-111) faces, 5 layers of cations thick, at its crystal's own lattice, with both faces ended alike. What changes is the ending.", "A free film of a compound in the phase monoclinic (P2₁/c) with (-111) faces, 5 layers of cations thick, at its crystal's own lattice, with 1 × (O replaced by 2 Cl) on each face of the cell. What changes is the compound.", "A free film of HfO2 with faces that come from the fluorite cube's {111}, 5 layers of cations thick, at its crystal's own lattice, with 1 × (O replaced by 2 Cl) on each face of the cell. What changes is the phase and its face."], "method": "Plane-wave PAW DFT in VASP 6.6.1, with static nuclei and a 600 eV cutoff, on a neutral periodic film of Hf20O38Cl4 with 14 Å of vacuum and a dipole correction. It was cut from the crystal's r²SCAN+rVV10 structure (indexed on a cell of 5.087, 5.183 and 5.249 Å at 90.0°, 99.3° and 90.0°), with a face of 6.693 × 7.262 Å at 63.7°. Energies are on a 1×2 k-mesh that is shifted off Γ. Levels are on a 2×2 one with Γ, which can miss a band's edge, and so are HSE06's energies, as differences from r²SCAN+rVV10's. One-shot HSE06 is HSE06's energy and levels on r²SCAN+rVV10's orbitals, without self-consistency. There is no vibrational energy, substrate or electrode. The learned potential PET-MAD, with an electrostatic term of ours, relaxed 429 arrangements of a face on 1 cut of the crystal, with the inside held, and then 27 whole films. With its steps, r²SCAN+rVV10 relaxed 1 structure. No larger cell was searched, and no other phase unless the film fell into it. Every atom was free, with no symmetry. The other functionals' values are single points on that structure and on its crystal's. By our own marks, a film keeps its phase if at most a twentieth of its middle layers' bonds break, as few are new, and as vectors they lie within 0.42 Å of the crystal's on average. A bond that moves by over 1.2 Å counts as broken.", "known_errors": ["We have no measured energy for this sort of ending.", "The crystals' ionisation energies in HSE06, one-shot or self-consistent, against 9 from photoemission on oxides and GaN: 7% off on average (our mark is 10%), and 3 are too large in size; the changes between them are 71% off (mark 50%), and 24 of 27 go the right way. This missed our marks.", "A search with twice the effort, from another seed, found a lower form, by over 0.02 J/m², in 3 of 34 films with an ending or moved ions that keep their phase. The largest gain was 0.09 J/m², or 8% of their mean surface energy.", "The records give the forms so found, but a film with no such start may have missed as much.", "In PBEsol, Quantum ESPRESSO's energies for each area differ from VASP's by 1.1% on average, in 82 of our bare films.", "On average over the 348 of our bare HfO2 films that had both, one-shot HSE06 differs from self-consistent HSE06 by 0.3% in the energy for each area, +0.05 eV (+0.6%) in the ionisation energy and +0.13 eV (+2.5%) in the gap.", "Another code, our DFT code, with its own PAW files, puts the polar, antipolar and tetragonal crystals' r²SCAN+rVV10 energies over the monoclinic's within 2.1 meV per cation of VASP's, and within 3.5%."], "thickness_at_the_crystal's_density_nm": 1.57, "r²SCAN+rVV10_phase": "Of the 50 bonds that its middle has as cut, it has broken 0, and it has made 0 new. As vectors they lie 0.03 Å from the crystal's. The coordination there is 6.7. So it keeps its phase.", "energies": {"about": "The film's energy over that of its crystal and the gases, for the area of its two faces, so it's their mean. The cell takes up 4 HCl and gives off 2 H2O, as free molecules at 0 K.", "surface_energy_J_per_m2": {"r²SCAN+rVV10": 0.681, "r²SCAN": 0.542, "PBEsol": 0.477, "LDA": 0.56, "one-shot HSE06": 0.46, "spread_as_percent_of_the_main_value": 32}, "the_compound's_usual_phase": "monoclinic (P2₁/c)", "the_film's_energy_over_that_phase's_crystal_and_the_gases_meV_per_cation": {"r²SCAN+rVV10": 185.1, "r²SCAN": 147.5, "PBEsol": 129.7, "LDA": 152.2, "one-shot HSE06": 124.9}, "coverage": "2.30 × (O replaced by 2 Cl) per nm²", "energy_of_the_change_from_the_bare_film_eV": {"for": "each (O replaced by 2 Cl)", "r²SCAN+rVV10": -2.24, "r²SCAN": -1.958, "PBEsol": -1.907, "LDA": -2.275, "one-shot HSE06": -1.823, "methods_agree_on_the_sign": "yes"}}, "r²SCAN+rVV10_stress": {"about": "The film's stress beyond its crystal's, as the mean of its two faces. It's positive where a face would shrink, and x is along the cell's first axis.", "surface_stress_N_per_m": {"xx": 0.92, "yy": 1.72, "xy": 0.02}}, "levels_eV": {"the_top's_vacuum_over_the_bottom's": {"r²SCAN+rVV10": 0.0, "r²SCAN": 0.0, "PBEsol": 0.0, "LDA": 0.0}, "about_the_edges": "Against the vacuum beside each face. The film's own edges are its last filled and first empty levels, wherever in the film they lie. The crystal's edges are those of the bulk, placed by the mean potential at the middle layers' cations, so they leave out surface states and confinement.", "the_film's_own_edges": {"r²SCAN+rVV10": {"top": {"ionisation_energy": 7.56, "electron_affinity": 3.41}, "bottom": {"ionisation_energy": 7.56, "electron_affinity": 3.41}, "gap": 4.14}, "one-shot HSE06": {"top": {"ionisation_energy": 8.25, "electron_affinity": 2.95}, "bottom": {"ionisation_energy": 8.25, "electron_affinity": 2.95}, "gap": 5.3}}, "the_crystal's_edges": {"r²SCAN+rVV10": {"top": {"ionisation_energy": 8.05, "electron_affinity": 3.49}, "bottom": {"ionisation_energy": 8.05, "electron_affinity": 3.5}, "gap": 4.56}, "one-shot HSE06": {"top": {"ionisation_energy": 8.78, "electron_affinity": 3.03}, "bottom": {"ionisation_energy": 8.79, "electron_affinity": 3.03}, "gap": 5.75}}, "change_in_the_crystal's_ionisation_energy_from_the_bare_film_as_the_faces'_mean": {"r²SCAN+rVV10": 0.77, "one-shot HSE06": 0.77, "methods_agree_on_the_sign": "yes"}}, "r²SCAN+rVV10_structure": {"about": "Coordinations are Hoppe's effective ones, with their weighted bond lengths. An anion's charge is Bader's, with its hydrogens'. A face's anions are those down to 1.2 Å under its outer layer of cations.", "space_group_within_0.05_A": "P-1", "its_cut_leaves_two_like_faces": true, "the_crystal": {"coordination": 6.8, "bond_A": 2.125, "bader_charge_e": 2.65, "anions": ["4 O on 3 cations at 2.08 Å, -1.30 e", "4 O on 4 cations at 2.19 Å, -1.35 e"]}, "layers_of_cations_from_the_top": {"coordination": [6.4, 6.8, 6.7, 6.8, 6.4], "bond_A": [2.17, 2.125, 2.124, 2.124, 2.17], "bader_charge_e": [2.62, 2.66, 2.65, 2.66, 2.62]}, "spacings_between_them_A": [3.116, 3.141, 3.141, 3.116], "their_changes_from_the_crystal's_percent": [-0.6, 0.2, 0.2, -0.6], "each_face's_anions_and_any_foreign_ones_inside": {"top": ["2 Cl on 2 cations at 2.64 Å, -0.68 e", "5 O on 3 cations at 2.11 Å, -1.30 e", "2 O on 4 cations at 2.17 Å, -1.33 e"], "bottom": ["2 Cl on 2 cations at 2.64 Å, -0.68 e", "5 O on 3 cations at 2.11 Å, -1.30 e", "2 O on 4 cations at 2.17 Å, -1.33 e"]}, "cell_A": [[6.693, 0.0, 0.0], [3.221, 6.509, 0.0], [0.0, 0.0, 30.8]], "fractional_positions": {"Cl": "0.3792 0.9535 0.7727; 0.7997 0.2155 0.7650; 0.9272 0.6637 0.2351; 0.3477 0.9258 0.2273", "O": "0.1571 0.3553 0.7264; 0.7266 0.8685 0.7157; 0.4024 0.5249 0.7155; 0.1252 0.8933 0.6960; 0.8006 0.5303 0.6810; 0.3583 0.0674 0.6734; 0.7087 0.1968 0.6664; 0.1001 0.5912 0.6409; 0.4570 0.7141 0.6303; 0.0141 0.2363 0.6234; 0.6984 0.8850 0.6089; 0.4211 0.2610 0.5947; 0.1024 0.9078 0.5808; 0.6624 0.4320 0.5740; 0.0204 0.5547 0.5616; 0.4049 0.9541 0.5400; 0.7604 0.0801 0.5285; 0.3201 0.6054 0.5209; 0.0022 0.2523 0.5073; 0.7249 0.6268 0.4928; 0.4070 0.2738 0.4791; 0.9667 0.7991 0.4715; 0.3221 0.9250 0.4600; 0.7066 0.3245 0.4384; 0.0646 0.4471 0.4260; 0.6246 0.9714 0.4192; 0.3059 0.6181 0.4053; 0.0286 0.9942 0.3912; 0.7129 0.6429 0.3766; 0.2700 0.1650 0.3697; 0.6269 0.2880 0.3591; 0.0182 0.6824 0.3336; 0.3686 0.8118 0.3267; 0.9263 0.3489 0.3191; 0.6017 0.9860 0.3040; 0.3244 0.3543 0.2845; 0.0003 0.0107 0.2843; 0.5698 0.5240 0.2736", "Hf": "0.5056 0.1978 0.7160; 0.0441 0.6530 0.7033; 0.4833 0.7571 0.7007; 0.0087 0.2039 0.6926; 0.8160 0.5733 0.6129; 0.3423 0.0211 0.6043; 0.7732 0.1248 0.6009; 0.3026 0.5727 0.5898; 0.1204 0.9413 0.5113; 0.6483 0.3866 0.5029; 0.0789 0.4925 0.4971; 0.6066 0.9378 0.4887; 0.4244 0.3064 0.4102; 0.9538 0.7543 0.3992; 0.3847 0.8580 0.3957; 0.9110 0.3059 0.3871; 0.7182 0.6754 0.3074; 0.2435 0.1221 0.2993; 0.6828 0.2262 0.2967; 0.2213 0.6815 0.2840"}}, "run_times": ["a crystal's r²SCAN+rVV10 relaxation in VASP, with steps from PET-MAD (12 atoms): 473 s on 16 vCPUs (AMD EPYC).", "a search of the faces with the learned potential PET-MAD, 5 runs (60 to 62 atoms): 224 to 314 s each on 16 vCPUs (AMD EPYC, Intel Xeon).", "a film's r²SCAN+rVV10 relaxation in VASP, with steps from PET-MAD, 2 runs (60 to 62 atoms): 513 to 847 s each on 16 vCPUs (AMD EPYC).", "relaxations with the learned potential PET-MAD, 2 runs (60 to 62 atoms): 51 to 52 s each on 8 vCPUs (AMD EPYC, Intel Xeon).", "a film's single points in VASP, in r²SCAN+rVV10, r²SCAN, PBEsol and the LDA, with Bader's charges by critic2, 2 runs (60 to 62 atoms): 738 to 1,126 s each on 16 vCPUs (AMD EPYC, Intel Xeon).", "a film's one-shot HSE06 single point in VASP, after one in r²SCAN+rVV10, 2 runs (60 to 62 atoms): 966 to 1,685 s each on 16 vCPUs (AMD EPYC).", "a crystal's single points in VASP, in r²SCAN+rVV10, r²SCAN, PBEsol and the LDA, with Bader's charges by critic2 (12 atoms): 213 s on 8 vCPUs (AMD EPYC).", "a crystal's one-shot HSE06 single point in VASP, after one in r²SCAN+rVV10, 2 runs (12 atoms): 135 to 283 s each on 8 vCPUs (AMD EPYC).", "a crystal's single points in VASP, in r²SCAN+rVV10, r²SCAN, PBEsol and the LDA, with Bader's charges by critic2 (12 atoms): 176 s on 16 vCPUs (AMD EPYC).", "a molecule's r²SCAN+rVV10 relaxation in VASP, and its single points in the other functionals, 2 runs (2 to 3 atoms): 239 to 457 s each on 16 vCPUs (AMD EPYC)."]}